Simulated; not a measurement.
{"formula": "Y8IrAg2", "space_group": "C2/m", "property": "Bader charges", "method": {"name": "r²SCAN, with Bader's analysis of the density", "program": "our DFT code", "known_error": "In our tests on over 100 crystals, our DFT code's and VASP's mean charges of an element differed by 0.01 e in the median, and by about 0.3 e at most, in perchlorates, where our DFT code's match a calculation with all the electrons."}, "notes": ["Sites are numbered by element in the order of the structure's list, and are given only where an element's atoms differ by 0.05 e or more.", "A Bader charge is not an oxidation state: in a salt it's usually smaller, and in an alloy it also counts how the atoms share the space.", "Our own script averages the atoms' charges, and gives any maximum of the density on a bond between two like atoms of a non-metal or metalloid to those atoms.", "Electrons between the atoms, as in an electride, count as an atom's unless the density has a maximum there.", "The values leave out spin–orbit coupling."], "caution": "The crystal's structure or ground state is in some doubt; see the notes after the results.", "values": {"mean_charges_e": {"Y": 1.15, "Ir": -3.73, "Ag": -2.75}, "charges_of_unlike_sites_e": {"Y1": 0.91, "Y2": 1.34, "Y3": 1.15, "Y4": 1.22}, "mean_basin_volumes_Å3": {"Y": 21.4, "Ir": 46.0, "Ag": 40.9}}, "structure": {"cell": {"a": 17.582, "b": 5.224, "c": 6.825, "beta": 107.49}, "sites": [["Y", "4i", 0.0889, 0, 0.4308], ["Y", "4i", 0.1608, 0, 0.9712], ["Y", "4i", 0.2995, 0, 0.6849], ["Y", "4i", 0.471, 0, 0.2061], ["Ir", "2a", 0, 0, 0], ["Ag", "4i", 0.3163, 0, 0.2799]], "relaxed_in": "r²SCAN", "starting_structure": "a calculated one from the Alexandria database"}, "ground_state": {"method": "r²SCAN", "program": "our DFT code", "energy_above_hull_meV_per_atom": 35, "magnetic_order": "ferromagnetic", "kind_of_order_is_decided_in_this_method": false}, "notes_on_the_results": {"notes": ["The remaining notes are on the crystal's structure and ground state.", "The magnetic order is undecided, since a rougher run with opposed spins, which are slight within the atomic spheres, ended near or below parallel spins and wasn't followed up. DFT often gives a metal weak moments that the real one lacks, so this one's may not be real."]}, "run_times": {"this_property": ["Our DFT code, r²SCAN single point with Bader charges (11 atoms, 320 k-points, spin-polarised): 57 s on 16 vCPUs (AMD EPYC)."]}}